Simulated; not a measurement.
{"formula": "SbI3", "space_group": "R-3", "property": "an insulator's band gap by Slater's half-occupation idea, a semilocal stand-in for GW", "method": {"name": "the DFT-1/2 method, starting from the crystal as relaxed in r²SCAN+rVV10", "program": "VASP 6.6.1; Quantum ESPRESSO 7.5 for the free atoms' tabulated potentials", "run_in": "PBEsol-1/2", "in_general": "Ferreira, Marques and Teles's method (2008) adds to PBEsol the change in an atom's potential on losing half an electron, cut off to give the widest gap. It is self-consistent, without spin–orbit coupling. Against Tran and Blaha's measured gaps (2017), ours average 0.3 eV too wide for 32 semiconductors (at worst 1.0), and too narrow for five wide-gap oxides (0.5), seven wide-gap halides (1.0), and copper(I) oxide and halides (0.9). Quantum ESPRESSO's atomic code gives that change in the potential, and VASP the levels. Our own scripts trim the change, add it to the PAW data, choose the shells and radii, and find the band edges.", "caveats": ["Its base functional and its rule for d shells were kept here partly because the alternatives overshot measured gaps further, and this crystal may have been among those compared."]}, "notes": ["In plain PBEsol, the valence top's projection on the atoms' orbitals is 78% I p and 22% Sb s. Half an electron was taken from I 5p."], "caution": "Some of these results are doubtful; see the notes after them.", "structure": {"cell": {"a": 7.423, "c": 20.701}, "sites": [["Sb", "6c", 0, 0, 0.1683], ["I", "18f", 0.0057, 0.3366, 0.919]], "relaxed_in": "r²SCAN+rVV10", "starting_structure": "a measured one from the Crystallography Open Database"}, "values": {"band_gap_in_PBEsol-1/2_in_eV": 2.8, "excess_of_the_least_direct_gap_over_the_band_gap_in_PBEsol-1/2_in_eV": 0}, "notes_on_the_results": {"notes": ["Band gap in PBEsol-1/2, by VASP, on the structure that r²SCAN+rVV10 gave: 2.80 eV, direct, at the zone-boundary point k = (0, 0, 1.5). Here k is in the reciprocal axes of the conventional cell.", "The radius was scanned on a coarser k-mesh, where plain PBEsol gives a gap of 2.00 eV. With I 5p's potential cut off at 1.73, 2.02 and 2.37 Å, the gap is 2.64, 2.80 and 2.71 eV, so 2.07 Å was taken, at the peak of a curve through those.", "With the correction, Sb 5s holds 24% of the top on that mesh, short of the quarter from which a shell is corrected. Correcting it too would give 2.91 eV there, in place of 2.80. That threshold is only a convention, and a like crystal may fall on its other side.", "With the correction, the projection is 75% I p and 24% Sb s at the valence top, and 62% Sb p and 25% I p at the conduction bottom.", "Band gap in r²SCAN+rVV10 itself, by our DFT code in the ground state: 2.25 eV, indirect, from a point near k = (0, 0.05, 1.12) to a point near k = (0.16, 0.15, 0.24)."]}, "run_times": {"this_calculation": ["VASP, PBEsol-1/2 ground state and band-edge search, with the coarser runs that choose the correction (8 atoms, 3×3×3 k-mesh): 2.9 min on 16 vCPUs (Intel Xeon)."]}}